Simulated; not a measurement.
{"material": "amorphous Ge₀.₆Al₀.₄O₁.₃₁N₀.₃₃ on Si", "family": "amorphous insulators on silicon, germanium and other cubic channels", "design": {"channel": "Si", "host": "Ge", "guest": "Al", "share": 0.4, "nitrogen": 0.2}, "what": "one periodic stack of amorphous Ge₀.₆Al₀.₄O₁.₃₁N₀.₃₃ and Si(001), with two interfaces", "formula": "Al20Ge30N20O76Si88", "method": "A stack is periodic, with two abrupt interfaces on Si(001), and has no native oxide, interlayer, hydrogen or fixed charge. The insulator has just enough extra anions to take the electrons of the faces' cut bonds. The insulator was melted and quenched between the faces by the learned potential PET-MAD, with every mass set to 25 u, under restraints that keep the channel whole, its back bonds free of anions, the anions apart and the film unpolarised. Then r²SCAN relaxed it for up to about eight steps at one k-point, with the channel's inner planes held, and lined up the two sides by the potentials at their atoms. The insulator's edges are medians over 6 cells of the glass alone, which PET-MAD quenched and r²SCAN relaxed. They are from PBE0 with 1/ε∞ of exact exchange, in one snapshot of PET-MAD's zero-point and 300 K vibrations. The channel's edges are HSE06's at r²SCAN's lattice, with the valence edge raised as spin–orbit coupling raises r²SCAN's. The code is our DFT code, but for the channel's lattice and spin–orbit shift and the glass's ε∞, which are VASP's.", "check_against_measurements": {"summary": "This method failed its check, against internal photoemission from one group on 12 channels and photoemission from seven groups on silicon. Between channels, a change in the insulator's conduction edge over the channel's valence edge was 0.68 eV off (root mean square), where 0.5 was allowed and predicting no change gives 0.70. A change of insulator was 0.69 eV off for electrons, against 0.64, and 0.87 for holes, against 0.92. Without silica, both were about twice as far off as predicting no change. Against internal photoemission, the conduction edges of insulators other than silica lay 0.5 eV too low on silicon, on average, and 0.5 eV too high on germanium. Barriers for holes were 0.7 eV too high on average, and Al₂O₃'s and HfO₂'s on silicon 0.9 to 2.3 eV too high. Nine of the alloy channels weren't compared, SiGe among them. The channel's gap, which the barrier for electrons subtracts, is unchecked, as are the density, the permittivity and the bonds.", "properties": {}}, "caveats": ["The potential feels no long-range field, and it sets where the ions near the interface end up, and so the interface's dipole. Melting eight pairs again in r²SCAN moved their mean barriers by up to 0.7 eV, and the standard errors leave that out.", "A stack has a gap if r²SCAN gives it over 0.3 eV at its one k-point. The others are averaged in, and the mean is unsound if they are the majority.", "By our own rule, a cell is partly crystallised if its cations' strongest Bragg peak is over half a perfect crystal's. Glassy ones have 0.15 to 0.4 of it, and some lie between.", "The hybrid's gaps of these glasses can miss those of real films by about 2 eV either way. Silica's is 9.9 eV against a measured 8.9 (Afanas'ev and Stesmans, 2000)."], "this_stack": {"electron_barrier_ev": null, "hole_barrier_ev": null, "r2scan_gap_at_one_k_point_ev": 0.038}, "mean_of_all_stacks": {"electron_barrier_ev": null, "hole_barrier_ev": null, "percent_with_a_gap": 20.0}, "partly_crystallised": false, "strongest_bragg_peak_of_the_cations": 0.187, "mean_atom_of_the_channel_faces": {"bonds_to_insulator_anions": 2.125, "bonds_to_insulator_cations": 0.062, "bonds_along_the_face": 0.0, "share_with_under_four_bonds": 0.0}, "largest_force_left_ev_angstrom": 0.044, "quench_ps": 14.4, "structure_from_learned_potential": {"lattice_angstrom": [[10.88, 0.0, 0.0], [0.0, 10.88, 0.0], [0.0, 0.0, 32.744]], "sites_fractional": [["Si", 0.9897, 0.9825, 0.414], ["Si", 0.265, 0.2878, 0.4178], ["Si", 0.9656, 0.4622, 0.4099], ["Si", 0.2361, 0.7431, 0.4277], ["Si", 0.5254, 0.0274, 0.4162], ["Si", 0.7489, 0.2397, 0.4145], ["Si", 0.485, 0.4842, 0.42], ["Si", 0.7692, 0.7865, 0.4267], ["Si", 0.1287, 0.3812, 0.3701], ["Si", 0.3699, 0.1294, 0.377], ["Si", 0.1229, 0.8605, 0.3741], ["Si", 0.3801, 0.6354, 0.3787], ["Si", 0.6197, 0.3728, 0.3748], ["Si", 0.8789, 0.121, 0.3719], ["Si", 0.6296, 0.8781, 0.3755], ["Si", 0.8644, 0.6319, 0.3787], ["Si", 0.0032, 0.2493, 0.3316], ["Si", 0.2486, 0.9972, 0.3349], ["Si", 0.9938, 0.7434, 0.333], ["Si", 0.2571, 0.5111, 0.3331], ["Si", 0.4955, 0.2487, 0.3331], ["Si", 0.7506, 0.9985, 0.332], ["Si", 0.5034, 0.7526, 0.3341], ["Si", 0.7462, 0.502, 0.3345], ["Si", 0.125, 0.125, 0.2907], ["Si", 0.375, 0.375, 0.2907], ["Si", 0.125, 0.625, 0.2907], ["Si", 0.375, 0.875, 0.2907], ["Si", 0.625, 0.125, 0.2907], ["Si", 0.875, 0.375, 0.2907], ["Si", 0.625, 0.625, 0.2907], ["Si", 0.875, 0.875, 0.2907], ["Si", 0.0, 0.0, 0.2492], ["Si", 0.25, 0.25, 0.2492], ["Si", 0.0, 0.5, 0.2492], ["Si", 0.25, 0.75, 0.2492], ["Si", 0.5, 0.0, 0.2492], ["Si", 0.75, 0.25, 0.2492], ["Si", 0.5, 0.5, 0.2492], ["Si", 0.75, 0.75, 0.2492], ["Si", 0.125, 0.375, 0.2077], ["Si", 0.375, 0.125, 0.2077], ["Si", 0.125, 0.875, 0.2077], ["Si", 0.375, 0.625, 0.2077], ["Si", 0.625, 0.375, 0.2077], ["Si", 0.875, 0.125, 0.2077], ["Si", 0.625, 0.875, 0.2077], ["Si", 0.875, 0.625, 0.2077], ["Si", 0.0, 0.25, 0.1661], ["Si", 0.25, 0.0, 0.1661], ["Si", 0.0, 0.75, 0.1661], ["Si", 0.25, 0.5, 0.1661], ["Si", 0.5, 0.25, 0.1661], ["Si", 0.75, 0.0, 0.1661], ["Si", 0.5, 0.75, 0.1661], ["Si", 0.75, 0.5, 0.1661], ["Si", 0.125, 0.125, 0.1246], ["Si", 0.375, 0.375, 0.1246], ["Si", 0.125, 0.625, 0.1246], ["Si", 0.375, 0.875, 0.1246], ["Si", 0.625, 0.125, 0.1246], ["Si", 0.875, 0.375, 0.1246], ["Si", 0.625, 0.625, 0.1246], ["Si", 0.875, 0.875, 0.1246], ["Si", 0.9993, 0.9987, 0.0789], ["Si", 0.2496, 0.2473, 0.0823], ["Si", 0.003, 0.4966, 0.0857], ["Si", 0.2445, 0.7556, 0.0826], ["Si", 0.5004, 0.003, 0.0827], ["Si", 0.7468, 0.2465, 0.0808], ["Si", 0.5058, 0.498, 0.0848], ["Si", 0.7539, 0.7493, 0.0811], ["Si", 0.1166, 0.3697, 0.0436], ["Si", 0.3765, 0.1262, 0.041], ["Si", 0.128, 0.877, 0.0341], ["Si", 0.3737, 0.6197, 0.0477], ["Si", 0.6269, 0.382, 0.0397], ["Si", 0.8648, 0.1179, 0.037], ["Si", 0.6315, 0.883, 0.0409], ["Si", 0.8911, 0.6205, 0.0426], ["Si", 0.9761, 0.2655, 0.998], ["Si", 0.2896, 0.9834, 0.9941], ["Si", 0.0441, 0.6983, 0.9973], ["Si", 0.2478, 0.4967, 0.0057], ["Si", 0.4847, 0.3438, 0.9849], ["Si", 0.7528, 0.9834, 0.9878], ["Si", 0.4824, 0.7636, 0.0089], ["Si", 0.79, 0.4867, 0.9972], ["O", 0.7267, 0.242, 0.5326], ["Ge", 0.5759, 0.5176, 0.6993], ["Al", 0.7259, 0.9423, 0.6132], ["O", 0.6843, 0.5142, 0.829], ["Al", 0.1487, 0.9623, 0.49], ["O", 0.7885, 0.3018, 0.6117], ["N", 0.1123, 0.1099, 0.7981], ["O", 0.6174, 0.6767, 0.5398], ["O", 0.8879, 0.491, 0.8825], ["O", 0.3697, 0.6419, 0.5271], ["O", 0.9309, 0.508, 0.6967], ["O", 0.5781, 0.2241, 0.665], ["O", 0.4447, 0.5216, 0.7831], ["Ge", 0.3396, 0.4521, 0.748], ["Ge", 0.1586, 0.7624, 0.7493], ["N", 0.2898, 0.8661, 0.7596], ["Ge", 0.6636, 0.9611, 0.7715], ["O", 0.0865, 0.3099, 0.7164], ["Ge", 0.0139, 0.7955, 0.6579], ["O", 0.0159, 0.4729, 0.4562], ["O", 0.8833, 0.8852, 0.4283], ["O", 0.1252, 0.6734, 0.797], ["Ge", 0.3274, 0.9783, 0.7165], ["O", 0.898, 0.6897, 0.8223], ["O", 0.5192, 0.1336, 0.5067], ["O", 0.9003, 0.0947, 0.5738], ["O", 0.0447, 0.8822, 0.8423], ["N", 0.4379, 0.4168, 0.7045], ["Al", 0.1583, 0.6555, 0.9253], ["O", 0.8073, 0.7051, 0.7398], ["Al", 0.6109, 0.1691, 0.9243], ["N", 0.107, 0.7143, 0.6967], ["O", 0.301, 0.2379, 0.6556], ["N", 0.5102, 0.9891, 0.7899], ["N", 0.6769, 0.477, 0.7432], ["O", 0.1141, 0.3961, 0.8217], ["O", 0.4541, 0.9545, 0.452], ["Ge", 0.4311, 0.0016, 0.5057], ["Ge", 0.9523, 0.2401, 0.7017], ["Ge", 0.5827, 0.4399, 0.9071], ["O", 0.7056, 0.0656, 0.95], ["Al", 0.0889, 0.5135, 0.7837], ["O", 0.6525, 0.0709, 0.5936], ["Ge", 0.834, 0.5397, 0.7394], ["O", 0.7788, 0.9018, 0.8001], ["O", 0.1177, 0.0827, 0.8902], ["Ge", 0.0949, 0.3671, 0.4887], ["O", 0.3911, 0.8921, 0.6775], ["O", 0.9782, 0.3077, 0.5173], ["N", 0.6928, 0.3158, 0.9044], ["O", 0.4421, 0.8294, 0.9013], ["O", 0.8149, 0.0293, 0.6531], ["Al", 0.8794, 0.7938, 0.7805], ["Ge", 0.5919, 0.4469, 0.7917], ["Ge", 0.7602, 0.1802, 0.5803], ["O", 0.5265, 0.1281, 0.8806], ["N", 0.3345, 0.3957, 0.9763], ["O", 0.7819, 0.2496, 0.4638], ["O", 0.5757, 0.5978, 0.8925], ["O", 0.6387, 0.8491, 0.6454], ["O", 0.1878, 0.8087, 0.9158], ["Ge", 0.996, 0.66, 0.5701], ["Ge", 0.8841, 0.977, 0.5379], ["O", 0.7724, 0.4915, 0.5023], ["O", 0.6605, 0.476, 0.6576], ["O", 0.2949, 0.0208, 0.9455], ["Ge", 0.2264, 0.6058, 0.5084], ["Al", 0.1579, 0.2965, 0.6647], ["O", 0.5701, 0.6842, 0.6926], ["O", 0.0216, 0.9235, 0.5216], ["O", 0.7907, 0.7268, 0.8917], ["N", 0.9336, 0.079, 0.7191], ["Ge", 0.457, 0.246, 0.8534], ["O", 0.2757, 0.0251, 0.5143], ["O", 0.764, 0.5806, 0.9592], ["O", 0.7537, 0.9971, 0.5044], ["O", 0.1719, 0.0245, 0.7094], ["N", 0.6382, 0.1231, 0.4299], ["O", 0.0559, 0.1872, 0.966], ["O", 0.3019, 0.2083, 0.8434], ["Ge", 0.4653, 0.6814, 0.9193], ["Ge", 0.3127, 0.4177, 0.92], ["Ge", 0.1969, 0.253, 0.8059], ["O", 0.3779, 0.8631, 0.9955], ["Ge", 0.5152, 0.1499, 0.7686], ["O", 0.2223, 0.6147, 0.4534], ["O", 0.5071, 0.2153, 0.9626], ["Al", 0.0472, 0.7253, 0.8431], ["O", 0.4397, 0.7255, 0.6072], ["Ge", 0.9832, 0.0243, 0.6641], ["O", 0.0677, 0.0391, 0.4504], ["Ge", 0.302, 0.9118, 0.9049], ["N", 0.1956, 0.5339, 0.7404], ["O", 0.2882, 0.3086, 0.7667], ["O", 0.6791, 0.1217, 0.7526], ["N", 0.1643, 0.3708, 0.9079], ["N", 0.5126, 0.8842, 0.534], ["Al", 0.6745, 0.8392, 0.5201], ["O", 0.8565, 0.7711, 0.6614], ["O", 0.0197, 0.865, 0.7595], ["O", 0.2018, 0.449, 0.5173], ["N", 0.4164, 0.1288, 0.7245], ["O", 0.5575, 0.4551, 0.9605], ["Ge", 0.4693, 0.7367, 0.555], ["O", 0.9324, 0.4899, 0.7774], ["Al", 0.7941, 0.6061, 0.8557], ["O", 0.9608, 0.281, 0.8898], ["O", 0.1826, 0.265, 0.4583], ["O", 0.2236, 0.8437, 0.4624], ["Al", 0.051, 0.4379, 0.8734], ["O", 0.9894, 0.7067, 0.9492], ["Ge", 0.4325, 0.2515, 0.685], ["O", 0.3231, 0.5931, 0.9168], ["Al", 0.066, 0.0253, 0.7509], ["O", 0.7938, 0.2575, 0.6953], ["Al", 0.7587, 0.0817, 0.7041], ["O", 0.141, 0.4528, 0.6525], ["O", 0.5312, 0.7006, 0.9672], ["Ge", 0.8227, 0.7288, 0.9428], ["N", 0.7172, 0.75, 0.4724], ["O", 0.0939, 0.6052, 0.8766], ["Al", 0.4887, 0.7912, 0.6521], ["Al", 0.0928, 0.218, 0.9155], ["O", 0.2895, 0.9533, 0.8519], ["O", 0.0284, 0.1892, 0.6525], ["Ge", 0.0967, 0.543, 0.6935], ["O", 0.0686, 0.7514, 0.6108], ["N", 0.4404, 0.3806, 0.8861], ["Al", 0.8254, 0.3469, 0.5054], ["N", 0.1596, 0.6014, 0.9803], ["N", 0.879, 0.3719, 0.9727], ["Ge", 0.1335, 0.0135, 0.8438], ["Ge", 0.8449, 0.3621, 0.916], ["Al", 0.7203, 0.78, 0.6901], ["O", 0.3767, 0.3827, 0.4291], ["O", 0.1139, 0.6892, 0.5331], ["Al", 0.7014, 0.3239, 0.6541], ["N", 0.539, 0.2817, 0.804], ["O", 0.7024, 0.9221, 0.7191], ["O", 0.8599, 0.3599, 0.4044], ["N", 0.8073, 0.844, 0.9801], ["Ge", 0.4054, 0.8476, 0.8055], ["Al", 0.6628, 0.5984, 0.4927], ["O", 0.7888, 0.8664, 0.5667], ["O", 0.5478, 0.5387, 0.4596], ["Al", 0.6708, 0.1405, 0.4891]]}, "structure_after_r2scan": {"lattice_angstrom": [[10.88, 0.0, 0.0], [0.0, 10.88, 0.0], [0.0, 0.0, 32.744]], "sites_fractional": [["Si", 0.9888, 0.9818, 0.4149], ["Si", 0.2666, 0.2875, 0.4182], ["Si", 0.9657, 0.4597, 0.4112], ["Si", 0.237, 0.7405, 0.4282], ["Si", 0.5267, 0.0277, 0.4172], ["Si", 0.7504, 0.2382, 0.4159], ["Si", 0.4874, 0.4811, 0.4201], ["Si", 0.771, 0.7847, 0.427], ["Si", 0.1292, 0.3798, 0.3704], ["Si", 0.3692, 0.1288, 0.3768], ["Si", 0.1236, 0.8617, 0.3739], ["Si", 0.3805, 0.6332, 0.3783], ["Si", 0.6207, 0.3729, 0.3737], ["Si", 0.8806, 0.1203, 0.3714], ["Si", 0.6302, 0.8753, 0.3754], ["Si", 0.8662, 0.6309, 0.3783], ["Si", 0.0031, 0.2496, 0.3317], ["Si", 0.2489, 0.9972, 0.3346], ["Si", 0.9948, 0.7441, 0.333], ["Si", 0.2565, 0.5095, 0.3331], ["Si", 0.4957, 0.2483, 0.333], ["Si", 0.7507, 0.998, 0.3322], ["Si", 0.5027, 0.7523, 0.334], ["Si", 0.7472, 0.5021, 0.3342], ["Si", 0.125, 0.125, 0.2907], ["Si", 0.375, 0.375, 0.2907], ["Si", 0.125, 0.625, 0.2907], ["Si", 0.375, 0.875, 0.2907], ["Si", 0.625, 0.125, 0.2907], ["Si", 0.875, 0.375, 0.2907], ["Si", 0.625, 0.625, 0.2907], ["Si", 0.875, 0.875, 0.2907], ["Si", 0.0, 0.0, 0.2492], ["Si", 0.25, 0.25, 0.2492], ["Si", 0.0, 0.5, 0.2492], ["Si", 0.25, 0.75, 0.2492], ["Si", 0.5, 0.0, 0.2492], ["Si", 0.75, 0.25, 0.2492], ["Si", 0.5, 0.5, 0.2492], ["Si", 0.75, 0.75, 0.2492], ["Si", 0.125, 0.375, 0.2077], ["Si", 0.375, 0.125, 0.2077], ["Si", 0.125, 0.875, 0.2077], ["Si", 0.375, 0.625, 0.2077], ["Si", 0.625, 0.375, 0.2077], ["Si", 0.875, 0.125, 0.2077], ["Si", 0.625, 0.875, 0.2077], ["Si", 0.875, 0.625, 0.2077], ["Si", 0.0, 0.25, 0.1661], ["Si", 0.25, 0.0, 0.1661], ["Si", 0.0, 0.75, 0.1661], ["Si", 0.25, 0.5, 0.1661], ["Si", 0.5, 0.25, 0.1661], ["Si", 0.75, 0.0, 0.1661], ["Si", 0.5, 0.75, 0.1661], ["Si", 0.75, 0.5, 0.1661], ["Si", 0.125, 0.125, 0.1246], ["Si", 0.375, 0.375, 0.1246], ["Si", 0.125, 0.625, 0.1246], ["Si", 0.375, 0.875, 0.1246], ["Si", 0.625, 0.125, 0.1246], ["Si", 0.875, 0.375, 0.1246], ["Si", 0.625, 0.625, 0.1246], ["Si", 0.875, 0.875, 0.1246], ["Si", 0.998, 0.0, 0.0792], ["Si", 0.2468, 0.2514, 0.0821], ["Si", 0.0021, 0.4974, 0.0857], ["Si", 0.2445, 0.7562, 0.0826], ["Si", 0.5031, 0.0007, 0.0827], ["Si", 0.7446, 0.2484, 0.0804], ["Si", 0.5049, 0.4995, 0.085], ["Si", 0.7543, 0.7494, 0.0815], ["Si", 0.1136, 0.371, 0.0429], ["Si", 0.3639, 0.1149, 0.0434], ["Si", 0.125, 0.8771, 0.0345], ["Si", 0.3733, 0.6208, 0.0476], ["Si", 0.6266, 0.3873, 0.0394], ["Si", 0.8634, 0.1192, 0.0373], ["Si", 0.6312, 0.8793, 0.0405], ["Si", 0.8899, 0.6214, 0.0426], ["Si", 0.9739, 0.2658, 0.9984], ["Si", 0.286, 0.9782, 0.9937], ["Si", 0.0423, 0.7007, 0.9979], ["Si", 0.2461, 0.4994, 0.0066], ["Si", 0.486, 0.3512, 0.9848], ["Si", 0.7505, 0.986, 0.9885], ["Si", 0.4815, 0.762, 0.0083], ["Si", 0.7878, 0.4882, 0.9977], ["O", 0.7267, 0.2396, 0.5334], ["Ge", 0.5721, 0.5113, 0.6997], ["Al", 0.7232, 0.9368, 0.6133], ["O", 0.6815, 0.5087, 0.8297], ["Al", 0.1482, 0.9595, 0.4907], ["O", 0.7872, 0.2954, 0.613], ["N", 0.109, 0.1051, 0.7982], ["O", 0.6203, 0.6732, 0.5399], ["O", 0.8835, 0.4898, 0.8832], ["O", 0.3781, 0.6329, 0.5254], ["O", 0.9266, 0.5059, 0.6962], ["O", 0.5736, 0.2196, 0.666], ["O", 0.4424, 0.5173, 0.7839], ["Ge", 0.3363, 0.45, 0.7488], ["Ge", 0.1583, 0.7519, 0.7494], ["N", 0.2883, 0.8581, 0.7599], ["Ge", 0.6603, 0.9545, 0.7717], ["O", 0.0807, 0.309, 0.7159], ["Ge", 0.0092, 0.7899, 0.6581], ["O", 0.0186, 0.4709, 0.4571], ["O", 0.8806, 0.8871, 0.4289], ["O", 0.1219, 0.6695, 0.7984], ["Ge", 0.3252, 0.971, 0.7171], ["O", 0.8938, 0.6852, 0.8224], ["O", 0.52, 0.1302, 0.507], ["O", 0.9, 0.0915, 0.5736], ["O", 0.0403, 0.8795, 0.8429], ["N", 0.4339, 0.4117, 0.7056], ["Al", 0.1551, 0.6574, 0.9261], ["O", 0.8032, 0.7, 0.7396], ["Al", 0.6054, 0.1699, 0.9255], ["N", 0.1027, 0.7094, 0.6966], ["O", 0.2966, 0.2323, 0.6567], ["N", 0.508, 0.9828, 0.791], ["N", 0.6732, 0.473, 0.7437], ["O", 0.1102, 0.3927, 0.8224], ["O", 0.4548, 0.9538, 0.4524], ["Ge", 0.4316, 0.9983, 0.5066], ["Ge", 0.9499, 0.2317, 0.7023], ["Ge", 0.5806, 0.4407, 0.9052], ["O", 0.7023, 0.0685, 0.9511], ["Al", 0.086, 0.5107, 0.7849], ["O", 0.6515, 0.0662, 0.5936], ["Ge", 0.8304, 0.5345, 0.7393], ["O", 0.7794, 0.8986, 0.7991], ["O", 0.1143, 0.0828, 0.8904], ["Ge", 0.0969, 0.3641, 0.4894], ["O", 0.3889, 0.885, 0.6779], ["O", 0.9801, 0.3038, 0.5178], ["N", 0.6886, 0.3144, 0.9042], ["O", 0.4418, 0.8307, 0.9009], ["O", 0.8123, 0.022, 0.6534], ["Al", 0.8773, 0.7876, 0.7801], ["Ge", 0.5896, 0.4412, 0.7922], ["Ge", 0.7593, 0.1758, 0.5808], ["O", 0.5182, 0.1275, 0.8823], ["N", 0.3348, 0.3996, 0.9771], ["O", 0.7854, 0.2452, 0.4649], ["O", 0.5743, 0.5994, 0.891], ["O", 0.6351, 0.8439, 0.6452], ["O", 0.1867, 0.8098, 0.9162], ["Ge", 0.0005, 0.659, 0.5685], ["Ge", 0.8832, 0.9737, 0.5379], ["O", 0.7754, 0.4879, 0.5022], ["O", 0.6586, 0.4696, 0.6583], ["O", 0.2935, 0.0216, 0.9456], ["Ge", 0.2315, 0.6018, 0.5087], ["Al", 0.1538, 0.2929, 0.6641], ["O", 0.567, 0.678, 0.6921], ["O", 0.0212, 0.9187, 0.5224], ["O", 0.7906, 0.7274, 0.8919], ["N", 0.9314, 0.0714, 0.7195], ["Ge", 0.4521, 0.2451, 0.8539], ["O", 0.2759, 0.0222, 0.5147], ["O", 0.7632, 0.581, 0.9591], ["O", 0.7532, 0.994, 0.5044], ["O", 0.1694, 0.0166, 0.71], ["N", 0.6389, 0.1249, 0.4299], ["O", 0.0549, 0.1872, 0.9668], ["O", 0.2989, 0.2045, 0.8425], ["Ge", 0.4645, 0.6818, 0.9189], ["Ge", 0.3113, 0.4194, 0.9208], ["Ge", 0.1917, 0.2496, 0.8059], ["O", 0.3764, 0.86, 0.9938], ["Ge", 0.5117, 0.1434, 0.7696], ["O", 0.226, 0.6118, 0.4538], ["O", 0.5043, 0.2188, 0.9642], ["Al", 0.0419, 0.7226, 0.8439], ["O", 0.4374, 0.7196, 0.6066], ["Ge", 0.9814, 0.0176, 0.6646], ["O", 0.0658, 0.0377, 0.4516], ["Ge", 0.3014, 0.9118, 0.9051], ["N", 0.1929, 0.5362, 0.741], ["O", 0.2801, 0.3067, 0.766], ["O", 0.675, 0.1147, 0.7529], ["N", 0.1637, 0.3702, 0.9085], ["N", 0.5125, 0.8795, 0.534], ["Al", 0.6746, 0.835, 0.5201], ["O", 0.8522, 0.7646, 0.6611], ["O", 0.018, 0.8564, 0.7595], ["O", 0.2023, 0.4465, 0.5184], ["N", 0.4133, 0.122, 0.7253], ["O", 0.5537, 0.4596, 0.958], ["Ge", 0.4711, 0.7309, 0.5547], ["O", 0.9309, 0.4864, 0.7769], ["Al", 0.7896, 0.6046, 0.8566], ["O", 0.9592, 0.2818, 0.8912], ["O", 0.1852, 0.2627, 0.4589], ["O", 0.2218, 0.8417, 0.4624], ["Al", 0.0475, 0.4359, 0.8749], ["O", 0.9879, 0.7099, 0.9497], ["Ge", 0.4278, 0.246, 0.686], ["O", 0.3216, 0.5943, 0.9172], ["Al", 0.0634, 0.0165, 0.7515], ["O", 0.7915, 0.2505, 0.6958], ["Al", 0.7563, 0.0746, 0.7045], ["O", 0.1403, 0.4503, 0.6529], ["O", 0.5335, 0.7035, 0.9662], ["Ge", 0.8212, 0.7291, 0.9433], ["N", 0.719, 0.7467, 0.4725], ["O", 0.0902, 0.6042, 0.8777], ["Al", 0.486, 0.7847, 0.6519], ["Al", 0.0913, 0.2179, 0.9164], ["O", 0.2855, 0.951, 0.852], ["O", 0.0257, 0.182, 0.653], ["Ge", 0.092, 0.5387, 0.6938], ["O", 0.0646, 0.7517, 0.6103], ["N", 0.4363, 0.3823, 0.8853], ["Al", 0.8271, 0.3433, 0.5064], ["N", 0.1588, 0.6055, 0.9811], ["N", 0.8754, 0.3714, 0.9733], ["Ge", 0.1288, 0.0109, 0.8444], ["Ge", 0.8407, 0.3608, 0.9168], ["Al", 0.7163, 0.7742, 0.6899], ["O", 0.3796, 0.3799, 0.4298], ["O", 0.1267, 0.6912, 0.5347], ["Al", 0.698, 0.3171, 0.655], ["N", 0.5344, 0.2771, 0.8043], ["O", 0.6978, 0.9159, 0.719], ["O", 0.8583, 0.3593, 0.4062], ["N", 0.8042, 0.8465, 0.9798], ["Ge", 0.4005, 0.8445, 0.8066], ["Al", 0.6657, 0.5952, 0.493], ["O", 0.7885, 0.8631, 0.5667], ["O", 0.5526, 0.5349, 0.4592], ["Al", 0.6717, 0.1381, 0.4898]]}, "definitions": "The barrier for holes is the channel's valence edge less the insulator's, and that for electrons is the insulator's conduction edge less the channel's. By our own rule, the glass's valence edge passes over one filled level for every 20 anions, which in oxides usually puts it 0.2 to 0.7 eV under the highest, and with nitrogen can put it further. Its conduction edge passes over up to as many empty levels that are spread over fewer than ten atoms.", "notes_on_the_results": {"why_null": "Most of this design's stacks have no gap, so charge can cross their interfaces and pin the line-up. The mean barriers are left null, as are those of each stack with no gap."}, "run_times": ["r²SCAN and HSE06 on the channel's crystal in our DFT code (8 atoms): 26 s on 16 vCPUs (Intel Xeon).", "melt, quench and vibrations of the glass with PET-MAD, 6 runs (119 atoms): 2,184 to 2,567 s each on 4 vCPUs (AMD EPYC).", "r²SCAN relaxation of the glass in our DFT code, 6 runs (119 atoms): 237 to 521 s each on 16 vCPUs (Intel Xeon).", "levels of the glass in our DFT code, once with HSE06 and twice with dielectric-dependent PBE0, 6 runs (119 atoms): 256 to 928 s each on 16 vCPUs (AMD EPYC, Intel Xeon).", "melt and quench of the insulator on the channel with PET-MAD, 10 runs (234 atoms): 526 to 2,603 s each on 16 vCPUs (AMD EPYC, Intel Xeon).", "r²SCAN relaxation of the stack in our DFT code, 10 runs (234 atoms): 200 to 549 s each on 16 vCPUs (AMD EPYC, Intel Xeon)."]}